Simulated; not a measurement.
{"material": "amorphous B₅₀Y₂₉Mg₁₂Ti₉ oxide", "family": "silicate glasses and oxynitrides", "design": {"base": "B", "second": "Mg", "second_percent": 12, "third": "Ti", "third_percent": 9, "fourth": "Y", "fourth_percent": 29, "nitrogen": 0}, "nominal_atomic_percent": {"B": 20.12, "Mg": 4.83, "O": 59.76, "Ti": 3.62, "Y": 11.67}, "method": "The learned potential PET-MAD-S 1.6 cooled 6 melts of about 101 atoms (starting temperature 3400 to 3800 K) at 95 to 110 K/ps, with its pressure corrected to DFT's, to 45% of their starting temperature, and then to 300 K in a few ps. r²SCAN+rVV10 then relaxed each glass's atoms and volume at 0 K. Springs kept the hot anions from pairing. So fast a quench leaves more disorder than a real glass has, and the composition may really crystallise or unmix. VASP then calculated the cells in r²SCAN+rVV10 at one k-point, without spin. A cell counts as relaxed if no force is over 0.15 eV/Å. A learned potential proposes how the ions follow a strain or a field, and directions in which it slides are pinned. That can leave one cell's modulus a fifth too high. The moduli are Voigt's averages, an upper bound. Neighbours are counted within 1.32 times the cation's usual distance to its three nearest anions, and their means are over the cations. The mean bond length averages each kind of bond's median. The formation energy is from the elements' crystals and molecules, whose runs had their own cutoff and k-meshes, with no correction. The electrons' responses are plain r²SCAN's. The spectrum is of independent electrons on a finer mesh, with the empty bands raised by HSE06's shift. Tauc's line is fitted where α is 30,000 to 100,000 per cm, and no gap is given where it ends well below the cells' lowest transitions. The index is at 633 nm, from ε∞ in a finite field, with that spectrum's dispersion.", "check_against_measurements": {"summary": "Against measurements on dense films and bulk glasses of oxides and oxynitrides, this method's mean error, and its root-mean-square error in a change, were: density 1% low and 5% (45 cases); Young's modulus 18% low and 21% (29 cases); index 1% high and 3% (34 cases); dielectric constant κ 3% low and 37% (76 cases); Tauc gap 13% low and 23% (31 cases, and 1 with no value). Over amorphous materials of all sorts, they were 1% high and 2% for 50 bond lengths, and 1% high and 13% for 53 coordination numbers. No formation energy or thermal conductivity was compared.", "properties": {"density": {"bar": "met", "least_change_taken_as_resolved": "12%"}, "Young's modulus": {"bar": "missed, with an error in a change of 21% (23% among films), against a bar of 11% and 64% for predicting no change", "least_change_taken_as_resolved": "26%"}, "refractive index": {"bar": "missed, with an error in a change of 4.1% among films, against a bar of 3.5% and 19% for predicting no change", "least_change_taken_as_resolved": "7%"}, "dielectric constant κ": {"bar": "missed, with an error in a change of 37% (45% among films), against a bar of 15% and 90% for predicting no change", "least_change_taken_as_resolved": "57%"}, "Tauc gap": {"bar": "missed, with an error in a change of 23%, against a bar of 9% and 39% for predicting no change", "least_change_taken_as_resolved": "26%"}, "mean bond length": {"bar": "missed, with an error in a change of 2.7% among films, against a bar of 2% and 22% for predicting no change", "least_change_taken_as_resolved": "4%"}, "mean coordination number": {"bar": "missed, with an error in a change of 13% (15% among films), against a bar of 10% and 69% for predicting no change", "least_change_taken_as_resolved": "17%"}}}, "density_g_per_cm3": {"mean": 3.576, "standard_error": 0.045, "cells": 6}, "youngs_modulus_gpa": {"mean": 82.593, "standard_error": 5.029, "cells": 6}, "refractive_index": {"mean": 1.782, "standard_error": 0.011, "cells": 4}, "static_dielectric_constant": {"mean": 10.565, "standard_error": 0.485, "cells": 4}, "tauc_gap_ev": {"mean": 4.758, "standard_error": 0.21, "cells": 4}, "mean_coordination": {"mean": 4.708, "standard_error": 0.042, "cells": 6}, "mean_bond_length_angstrom": {"mean": 1.937, "standard_error": 0.004, "cells": 6}, "formation_energy_ev_per_atom": {"mean": -3.103, "standard_error": 0.007, "cells": 6}, "reuss_lower_bound_on_youngs_modulus_gpa": 67.966, "neighbours": {"B": {"O": {"number": 3.107, "median_distance_angstrom": 1.383}}, "Mg": {"O": {"number": 5.31, "median_distance_angstrom": 2.041}}, "O": {"B": {"number": 1.042, "median_distance_angstrom": 1.383}, "Mg": {"number": 0.427, "median_distance_angstrom": 2.041}, "Ti": {"number": 0.319, "median_distance_angstrom": 1.926}, "Y": {"number": 1.382, "median_distance_angstrom": 2.326}}, "Ti": {"O": {"number": 5.227, "median_distance_angstrom": 1.926}}, "Y": {"O": {"number": 7.028, "median_distance_angstrom": 2.326}}}, "spectrum": {"note": "Near and below the gap it includes the defect states that so fast a quench leaves.", "photon_energy_ev": [3.8, 4.3, 4.8, 5.3, 5.8, 6.3, 6.8, 7.3, 7.8], "epsilon_2": [0.0, 0.0, 0.06, 0.221, 0.653, 0.885, 1.025, 1.146, 1.593]}, "notes_on_the_results": {"remarks": ["HSE06's highest filled and lowest empty levels at Γ, which may be a defect's, lie 4.89, 4.68, 4.29, 4.41 eV apart in the cells. It puts the six levels on each side of the gap 1.33 eV further apart, on average, than r²SCAN does.", "Tauc's line is fitted to the cells' mean r²SCAN spectrum of independent electrons, raised by that much, where α is 30,000 to 100,000 cm⁻¹. α first reaches 10,000 cm⁻¹ at 4.90 eV and 100,000 cm⁻¹ at 5.85 eV.", "The cells' own indices are 1.780, 1.767, 1.767, 1.815, and those cells' mean density is 3.557 g/cm³."]}, "run_times": ["melt and quench on the learned potential PET-MAD-S 1.6 (with VASP's single points, to correct its pressure), 6 runs (99 to 102 atoms): 5,230 to 7,485 s each on 4 vCPUs (AMD EPYC).", "r²SCAN+rVV10 relaxation in VASP, 6 runs (99 to 102 atoms): 316 to 1,251 s each on 16 vCPUs (AMD EPYC).", "r²SCAN response to a field in VASP, 4 runs (99 to 102 atoms): 980 to 2,741 s each on 16 vCPUs (AMD EPYC).", "r²SCAN+rVV10 force constants in VASP, 4 runs (99 to 102 atoms): 330 to 739 s each on 16 vCPUs (AMD EPYC, Intel Xeon).", "r²SCAN+rVV10 elastic constants in VASP, 6 runs (99 to 102 atoms): 673 to 1,253 s each on 16 vCPUs (AMD EPYC).", "HSE06 levels in VASP, 4 runs (99 to 102 atoms): 224 to 325 s each on 16 vCPUs (AMD EPYC).", "r²SCAN optical spectrum in VASP, 4 runs (99 to 102 atoms): 298 to 660 s each on 16 vCPUs (AMD EPYC, Intel Xeon)."]}